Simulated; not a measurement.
{"defect": "a vacancy of O", "passivant": "2 H", "place": "3.1 Å into the amorphous SiO₂ from interface 1, the Si face, (0001), of 4H-SiC under SiO₂", "stack": "SiO₂ on the polar faces of 4H-SiC", "series": ["the passivants of one O vacancy (at O232, a vacancy of O) in a stack of SiO₂ on the polar faces of 4H-SiC, by the passivant", "2 H at the O vacancy of amorphous SiO₂ in a stack of SiO₂ on the polar faces of 4H-SiC, by its depth at interface 1, the Si face, (0001), of 4H-SiC under SiO₂"], "model": "The clean cell has 282 atoms and is 11.1 × 11.1 Å in the plane. It repeats 15 Å of 4H-SiC and 11 Å of amorphous SiO₂, with no vacuum. In the plane the 4H-SiC has r²SCAN's lattice constant (a = 3.078 Å). The film is one small, fully bonded network of about 2.2 g/cm³, which stands in for the glass. Interface 1 has 11 Si–O bonds to the film, with one C adatom on three Si. Interface 2 has eight C–Si and three C–O bonds to the film. The cell is one of 48 networks that were annealed by switching bonds under a model of springs, with eight H atoms on chosen sorts of site. The learned potential PET-MAD relaxed the lowest, and r²SCAN chose among eight for a low energy, a clean gap, a small field in the channel and a usual density. The cell was aged until 47 anneals and pushes with PET-MAD proposed nothing that r²SCAN put 0.01 eV lower. r²SCAN then relaxed its atoms and its period. A real interface has many local structures, and this is only one.", "method": "Plane-wave PAW DFT in our DFT code, with waves that fade out about a cutoff of 510 eV and end at 561, the one k-point (¼, ¼, ¼) and 0.01 eV of Gaussian smearing. The meta-GGA r²SCAN and the screened hybrid HSE06 each relaxed all the atoms, at a fixed lattice. The learned potential PET-MAD, which knows no charge, relaxed 48 starts of the bare defect and 54 with the passivant, and proposed their forms. Rough neutral single points, and then the relaxed states' orbitals, suggested which charges could be stable with the Fermi level between about -1.6 and 4.7 eV on HSE06's scale below. No charge past ±4 was tried, nor past ±2 in a cell that differs from the clean one only by an O atom or an added H. r²SCAN relaxed the likeliest forms, and any that were built by rule, with the charge +2, +1 or 0 when bare and +4, +3, +2, +1 or 0 with the passivant. In each charge that the bare defect or the passivated one held, it also relaxed any new form among the lowest two that another learned potential found from those forms and 32 or more distortions. For the bare and the passivated defect that search had two rounds, whose starts and forms are counted together, repeats included. The second had more and other distortions, and handed up to twice as many forms to r²SCAN. HSE06 relaxed the lowest of them, and further starts. Each charge's lowest state was then solved again with a free spin and a search for lower electronic states. A charge counts only if it stays at the defect, and its periodic images are removed by this study's own solution of Komsa and Pasquarello's model for layered dielectrics. The single points are only of the charges that HSE06 holds. So small a cell can't show a shallow level. A layer's band edges are calculated apart, in the same functional on a k-mesh, and lined up by the potential at its inner atoms. They are the bulk material's, and lack a thin layer's confinement, though a monolayer's are those of the lone sheet. A crystal's have r²SCAN's shift from spin–orbit coupling, which nothing else has, and a glass's lie in the tails of its bands. No energy has vibrations or temperature.", "known_errors": "Against 10 measured activation energies of H₂'s reaction with dangling bonds and of the H's loss, with zero-point terms, HSE06 was 0.35 eV off on average (16% of their size). That missed our marks, but beat predicting no change between like cases. The others' mean misses were: HISS 0.36 eV (17%), r²SCAN 0.39 eV (18%). At the Si and Ge of a channel, its barriers counted from H₂ in the gas were on average 0.33 eV too low (21%), and its energies to free an H atom 0.48 eV too high (18%). Some of the measured barriers count from H₂ dissolved in the oxide, which could move that first error by 0.1 eV (6%) either way. Those are all in Si, SiGe, SiC or SiO₂, and no other material's, passivant's or step's energy was checked. r²SCAN's anharmonic X–H stretches were on average 2.6% from 12 measured ones, some of them on free surfaces. That failed our check, as it did no better between like cases than predicting no change. Against 10 measured levels of dangling bonds at Si and SiC under SiO₂, HSE06 was 0.58 eV off on average (28% of the gap). That failed our check, as it did no better between like cases than predicting no change. On Si its +1/0 levels were on average 0.31 eV too low (28%), and its 0/−1 levels 0.13 eV too high (12%). On SiC those of a C adatom over a second-layer C, which may not be the measured centre, were 2.01 eV too high (62%). On the hollow site, which was tried afterwards, its +1/0 level was 0.43 eV too low (13%), and its 0/−1 level 0.92 eV too high (28%). Against 46 measured levels of main-group defects in bulk crystals, placed in the middle of such stacks' channels, HSE06 gave a value for 43, and was 0.13 eV off on average (7% of the gap). That missed our marks, but beat predicting no change between like cases. Against 24 measured levels of transition metals placed likewise, HSE06 was 0.18 eV off on average (13% of the gap). That passed our check. Against 9 measured levels in insulators, which are less surely assigned, HSE06 gave a value for 7, and was 0.54 eV off on average (8% of the insulator's calculated gap), mostly too low. That missed our marks, but beat predicting no change between like cases. Against 36 measured valence offsets at insulators, HSE06 was 0.73 eV off on average (36% of their size), mostly too low. That missed our marks, but beat predicting no change between like cases. HSE06's isotropic hyperfine couplings were a median of 22% from 9 measured ones. That missed our marks, but beat predicting no change between like cases. This stack's HSE06 barrier for holes from 4H-SiC into amorphous SiO₂, at its (0001) face, is 0.64 eV (23%) under the median of 4 laboratories' measurements, which span 1.1 eV. This stack's HSE06 barrier for electrons from the valence edge of 4H-SiC into amorphous SiO₂, at its (0001) face, is 0.72 eV (12%) under one laboratory's measurement. A 4×4 k-mesh moved r²SCAN's formation energies of seven defects by up to 0.03 eV (about 1%) in a stack on Si that is 12 Å wide, and a Si vacancy's by 0.18 eV (about 5%) in one of 11 Å. The search for forms had one round unless the method says two, and it can miss a lower one, above all in a glass. After one round, a harder search put some charge over 0.1 eV lower in r²SCAN in 18 of 70 random defects, by 0.55 eV on average (19% of those formation energies) and up to 1.3. After two, a third round did so in 8 of 50 others, by 0.47 eV on average (23% of those formation energies) and up to 1.0. A state with fewer than two unpaired electrons had our DFT code's light search for lower electronic states, and its standard one lowered none of 180 such states. In 139 defects, VASP's r²SCAN levels on the same structures differed by 0.02 eV on average (0.8% of the first layer's HSE06 gap). In 73 cases drawn at random, a wider search from another seed found a passivated form over 0.1 eV lower in r²SCAN for 21, by up to 3.44 eV (74% of its binding energy). In 69 cases, VASP's r²SCAN binding energy on the same structures differed by 0.03 eV on average (0.5%).", "notes": ["In HSE06's charge +4 the passivant has left the vacancy's neighbours, and bonds only to O253 and O190. That charge's energies and levels are those of the open vacancy with the passivant beside it.", "In HSE06's charge +3 the passivant has left the vacancy's neighbours, and bonds only to O253 and O190. That charge's energies and levels are those of the open vacancy with the passivant beside it.", "The lone interstitial: In HSE06's charge +1 it brings the new bond O270–H283. In HSE06's charge −1 it brings the new bond Si202–H283.", "Bare: The defect may have further levels in its own layer's wider gap, since a charge whose orbital lies in the bands of 4H-SiC can't be kept on it here.", "With the passivant: The defect may have further levels in its own layer's wider gap, since a charge whose orbital lies in the bands of 4H-SiC can't be kept on it here.", "With the passivant: In charge 0 it lies 4.3 Å into the amorphous SiO₂ from interface 1, the Si face, (0001), of 4H-SiC under SiO₂.", "With the passivant: At a level outside the gap of 4H-SiC, one of the two charges would in time give its carrier to those bands. It stays at the defect here, since this thin cell's gap is wider or its own atoms hold it."], "conventions": "Edges, levels and orbitals count from each functional's own valence edge of 4H-SiC, where that layer comes nearest to the bare defect, though a lone interstitial inside that layer counts from the edge at its own place. A built-in field makes that edge vary with depth, which moves any energy that changes the charge. A binding energy is what it takes to remove the passivant, and a reaction energy is negative where passivation gives energy off. An energy at an edge or at mid-gap has the Fermi level there in 4H-SiC, and each defect in its lowest held charge. Atoms keep their numbers in the clean stack, added ones follow those, and z runs across the layers. Each near atom is at its periodic image nearest the defect, so a bond may cross the cell's edge. An IAO charge is an atom's charge in our DFT code's intrinsic atomic orbitals.", "band_edges_eV": {"HSE06": {"4H-SiC": {"valence": 0.0, "conduction": 3.13}, "amorphous SiO₂": {"valence": -2.3, "conduction": 5.17}}, "HISS": {"4H-SiC": {"valence": 0.0, "conduction": 3.67}, "amorphous SiO₂": {"valence": -2.66, "conduction": 5.89}}, "TASK": {"4H-SiC": {"valence": 0.0, "conduction": 2.96}, "amorphous SiO₂": {"valence": -2.13, "conduction": 6.37}}, "r²SCAN": {"4H-SiC": {"valence": 0.0, "conduction": 2.6}, "amorphous SiO₂": {"valence": -1.87, "conduction": 4.49}}, "G₀W₀ from HSE06, in the bulk crystal, on HSE06's scale, with no like correction to the defect's levels": {"known_error": "G₀W₀'s edges aren't shown to be better than the hybrids'. It has no vertex terms or vibrations, its gap of Si is 1.41 eV, or 26% over the 1.12 measured at room temperature, and a start from r²SCAN made seven crystals' gaps 6 to 15% narrower.", "4H-SiC": {"valence": -0.68, "conduction": 3.01}}}, "binding_energy_eV": {"against 2 free H atoms": {"with both in charge +2": {"HSE06": 6.16, "HISS": 6.23, "r²SCAN": 6.27}, "with both in charge 0": {"HSE06": 5.9, "HISS": 6.13, "r²SCAN": 6.06}, "at the valence edge": {"HSE06": 6.16, "HISS": 6.23, "r²SCAN": 6.27}, "at mid-gap": {"HSE06": 5.9, "HISS": 6.13, "r²SCAN": 6.06}, "at the conduction edge": {"HSE06": 5.9, "HISS": 6.13, "r²SCAN": 6.06}}, "against 2 separate atoms of interstitial H, as found at one place 4.1 Å into the amorphous SiO₂": {"at the valence edge, where HSE06 gives that the charge +1": {"r²SCAN": 1.55}, "at mid-gap, where HSE06 gives that the charge +1": {"HSE06": 3.5, "r²SCAN": 3.94}, "at the conduction edge, where HSE06 gives that the charge −1": {"HSE06": 3.61, "r²SCAN": 3.69}}}, "reaction_energy_at_mid-gap_eV": {"exchanging atoms with H₂ molecules": {"HSE06": -1.37, "HISS": -1.6, "r²SCAN": -1.39}}, "effect on the gap of 4H-SiC": {"bare, it has a deep level in the gap; with the passivant, it has a deep level in the gap": ["HSE06", "HISS", "r²SCAN"], "bare, it has a deep level in the gap; with the passivant, it is neutral across the gap": ["TASK"]}, "lowest_held_charges_as_the_Fermi_level_rises_through_that_gap": {"bare": {"HSE06": ["+2", "0"], "HISS": ["+2", "0"], "TASK": ["+2", "0"], "r²SCAN": ["+2", "0"]}, "passivated": {"HSE06": ["+2", "0"], "HISS": ["+2", "0"], "TASK": ["0"], "r²SCAN": ["+2", "0"]}}, "charge_transition_levels_eV": {"bare": {"+2/+1, which are never the lowest together in HSE06": {"HSE06": 1.15, "HISS": 1.47, "TASK": 0.73, "r²SCAN": 0.63}, "+2/0": {"HSE06": 0.63, "HISS": 1.0, "TASK": 0.07, "r²SCAN": 0.16}, "+1/0, which are never the lowest together in HSE06": {"HSE06": 0.11, "HISS": 0.53, "TASK": -0.58, "r²SCAN": -0.31}}, "passivated": {"+4/+3, which are never the lowest together in HSE06": {"HSE06": 0.21, "HISS": 0.47, "TASK": -0.15, "r²SCAN": -0.29}, "+4/+2": {"HSE06": -1.22, "HISS": -1.02, "TASK": -1.81, "r²SCAN": -1.68}, "+3/+2, which are never the lowest together in HSE06": {"HSE06": -2.65, "HISS": -2.52, "TASK": -3.48, "r²SCAN": -3.06}, "+2/0": {"HSE06": 0.76, "HISS": 1.05, "TASK": -0.08, "r²SCAN": 0.27}}}, "agreement_of_the_functionals": {"spread_of_the_binding_energy_at_mid-gap": "0.23 eV, or 4% of HSE06's binding energy", "all_give_the_reaction_with_the_elements_one_sign": true}, "bare_at_mid-gap_in_HSE06": [{"charge": "0", "net_spin_moment_mu_B": 0, "atoms": [{"atom": "Si199", "bonds_angstrom": {"O274": 1.61, "O272": 1.618, "O280": 1.646, "Si215": 2.479}, "bond_angles_degrees": [92.1, 103.5, 103.8, 106.5, 106.6, 139.1], "iao_charge": 1.38, "iao_charge_in_the_clean_stack": 1.83}, {"atom": "Si215", "bonds_angstrom": {"O278": 1.625, "O253": 1.627, "O250": 1.647, "Si199": 2.479}, "bond_angles_degrees": [96.9, 103.6, 103.8, 106.0, 111.2, 134.5], "iao_charge": 1.39, "iao_charge_in_the_clean_stack": 1.83}], "distances_across_the_defect_angstrom": {"Si199–Si215": 2.48}, "new_bonds_angstrom": {"Si199–Si215": 2.48}, "largest_move_of_a_host_atom_angstrom": {"within 5 Å": 0.32, "beyond": 0.18}, "localised_orbitals": [{"eV": -1.21, "spin": "both", "filling": 1.0, "share_on_the_near_atoms": 0.6, "largest_shares": {"Si199": 0.16, "Si215": 0.16, "O272": 0.08, "O278": 0.07}}], "included_correction_for_periodic_images_eV": 0.0}], "passivated_in_HSE06": [{"charge": "+4", "net_spin_moment_mu_B": 0, "atoms": [{"atom": "H283", "bonds_angstrom": {"O253": 0.974}, "iao_charge": 0.45}, {"atom": "H284", "bonds_angstrom": {"O190": 0.972}, "iao_charge": 0.41}, {"atom": "Si199", "bonds_angstrom": {"O274": 1.535, "O280": 1.552, "O272": 1.555}, "bond_angles_degrees": [116.4, 118.4, 125.2], "iao_charge": 1.91, "iao_charge_in_the_clean_stack": 1.83}, {"atom": "Si215", "bonds_angstrom": {"O250": 1.581, "O278": 1.587, "O234": 1.695, "O253": 1.7}, "bond_angles_degrees": [102.6, 105.3, 105.8, 109.6, 114.5, 117.7], "iao_charge": 1.84, "iao_charge_in_the_clean_stack": 1.83}, {"atom": "O190", "bonds_angstrom": {"H284": 0.972, "Si200": 1.641}, "bond_angles_degrees": [111.7], "iao_charge": -0.82, "iao_charge_in_the_clean_stack": -0.85}, {"atom": "H191", "bonds_angstrom": {"O279": 1.014}, "iao_charge": 0.41, "iao_charge_in_the_clean_stack": 0.4}], "distances_across_the_defect_angstrom": {"Si199–Si215": 4.82}, "new_bonds_angstrom": {"O190–H284": 0.97, "H191–O279": 1.01, "Si215–O234": 1.7, "O253–H283": 0.97}, "broken_bonds_angstrom": {"O190–H191": 1.59}, "largest_move_of_a_host_atom_angstrom": {"within 5 Å": 1.48, "beyond": 0.19}, "localised_orbitals": [{"eV": 2.08, "spin": "both", "filling": 0.0, "share_on_the_near_atoms": 0.67, "largest_shares": {"Si199": 0.29, "O272": 0.09, "O274": 0.07, "O280": 0.07}}, {"eV": 2.87, "spin": "both", "filling": 0.0, "share_on_the_near_atoms": 0.57, "largest_shares": {"Si199": 0.31, "O272": 0.07, "O280": 0.07, "O274": 0.07}}], "included_correction_for_periodic_images_eV": 2.26}, {"charge": "+3", "net_spin_moment_mu_B": 1, "atoms": [{"atom": "H283", "bonds_angstrom": {"O253": 0.981}, "iao_charge": 0.44}, {"atom": "H284", "bonds_angstrom": {"O190": 0.976}, "iao_charge": 0.41}, {"atom": "Si199", "bonds_angstrom": {"O274": 1.609, "O272": 1.612, "O280": 1.624}, "bond_angles_degrees": [105.3, 110.4, 110.5], "iao_charge": 1.37, "iao_charge_in_the_clean_stack": 1.83}, {"atom": "Si215", "bonds_angstrom": {"O250": 1.574, "O278": 1.583, "O253": 1.704, "O234": 1.71}, "bond_angles_degrees": [103.1, 104.6, 105.8, 108.3, 113.6, 119.9], "iao_charge": 1.83, "iao_charge_in_the_clean_stack": 1.83}, {"atom": "O190", "bonds_angstrom": {"H284": 0.976, "Si200": 1.644}, "bond_angles_degrees": [111.6], "iao_charge": -0.81, "iao_charge_in_the_clean_stack": -0.85}, {"atom": "H191", "bonds_angstrom": {"O279": 1.026}, "iao_charge": 0.41, "iao_charge_in_the_clean_stack": 0.4}], "distances_across_the_defect_angstrom": {"Si199–Si215": 4.33}, "new_bonds_angstrom": {"O190–H284": 0.98, "H191–O279": 1.03, "Si215–O234": 1.71, "O253–H283": 0.98}, "broken_bonds_angstrom": {"O190–H191": 1.54}, "largest_move_of_a_host_atom_angstrom": {"within 5 Å": 1.49, "beyond": 0.18}, "hyperfine_couplings_MHz": [{"atom": "Si199", "isotope": "Si-29", "isotropic": -1016.5, "principal_values": [-1126.4, -961.8, -961.3]}, {"atom": "O272", "isotope": "O-17", "isotropic": -93.8, "principal_values": [-115.3, -83.7, -82.4]}, {"atom": "O280", "isotope": "O-17", "isotropic": -62.2, "principal_values": [-77.9, -54.6, -54.0]}, {"atom": "O274", "isotope": "O-17", "isotropic": -44.3, "principal_values": [-65.8, -33.8, -33.2]}], "localised_orbitals": [{"eV": -0.73, "spin": "up", "filling": 1.0, "share_on_the_near_atoms": 0.91, "largest_shares": {"Si199": 0.54, "O272": 0.1, "O274": 0.09}}, {"eV": 2.4, "spin": "down", "filling": 0.0, "share_on_the_near_atoms": 0.6, "largest_shares": {"Si199": 0.25, "H283": 0.1, "O272": 0.05, "Si169": 0.04}}], "included_correction_for_periodic_images_eV": 1.11}, {"charge": "+2", "net_spin_moment_mu_B": 0, "atoms": [{"atom": "H283", "bonds_angstrom": {"Si199": 1.461}, "iao_charge": -0.18}, {"atom": "H284", "bonds_angstrom": {"O190": 0.975}, "iao_charge": 0.41}, {"atom": "Si199", "bonds_angstrom": {"H283": 1.461, "O274": 1.604, "O272": 1.608, "O280": 1.624}, "bond_angles_degrees": [104.3, 107.0, 110.1, 110.4, 110.7, 114.0], "iao_charge": 1.57, "iao_charge_in_the_clean_stack": 1.83}, {"atom": "Si215", "bonds_angstrom": {"O253": 1.583, "O250": 1.59, "O278": 1.597, "O234": 1.793}, "bond_angles_degrees": [104.5, 106.4, 109.0, 110.1, 110.5, 115.8], "iao_charge": 1.82, "iao_charge_in_the_clean_stack": 1.83}, {"atom": "O190", "bonds_angstrom": {"H284": 0.975, "Si200": 1.646}, "bond_angles_degrees": [112.4], "iao_charge": -0.81, "iao_charge_in_the_clean_stack": -0.85}, {"atom": "H191", "bonds_angstrom": {"O279": 1.03}, "iao_charge": 0.41, "iao_charge_in_the_clean_stack": 0.4}], "distances_across_the_defect_angstrom": {"Si199–Si215": 4.35}, "new_bonds_angstrom": {"O190–H284": 0.97, "H191–O279": 1.03, "Si199–H283": 1.46, "Si215–O234": 1.79}, "broken_bonds_angstrom": {"O190–H191": 1.52}, "largest_move_of_a_host_atom_angstrom": {"within 5 Å": 1.44, "beyond": 0.2}, "included_correction_for_periodic_images_eV": 0.47}, {"charge": "0", "net_spin_moment_mu_B": 0, "atoms": [{"atom": "H283", "bonds_angstrom": {"Si199": 1.467}, "iao_charge": -0.19}, {"atom": "H284", "bonds_angstrom": {"Si215": 1.455}, "iao_charge": -0.17}, {"atom": "Si199", "bonds_angstrom": {"H283": 1.467, "O274": 1.596, "O272": 1.619, "O280": 1.626}, "bond_angles_degrees": [106.0, 109.2, 109.5, 109.7, 111.1, 111.3], "iao_charge": 1.57, "iao_charge_in_the_clean_stack": 1.83}, {"atom": "Si215", "bonds_angstrom": {"H284": 1.455, "O253": 1.608, "O278": 1.618, "O250": 1.632}, "bond_angles_degrees": [105.9, 107.3, 108.0, 111.3, 111.4, 112.6], "iao_charge": 1.56, "iao_charge_in_the_clean_stack": 1.83}], "distances_across_the_defect_angstrom": {"Si199–Si215": 4.01}, "new_bonds_angstrom": {"Si199–H283": 1.47, "Si215–H284": 1.45}, "largest_move_of_a_host_atom_angstrom": {"within 5 Å": 1.1, "beyond": 0.15}, "included_correction_for_periodic_images_eV": 0.0, "near_atoms_angstrom": {"O272": [0.35, -0.7, 0.98], "Si199": [-0.25, 0.78, 1.24], "H284": [0.17, -0.67, -1.51], "O280": [-1.71, 0.89, 0.53], "O274": [0.78, 1.81, 0.59], "Si215": [1.52, -1.11, -1.82], "Si197": [-0.14, -2.09, 1.62], "H283": [-0.39, 1.0, 2.69], "O278": [2.61, 0.05, -1.5], "O248": [-0.81, 2.78, -1.52], "O250": [1.88, -2.52, -1.07], "O267": [-3.02, -1.36, -1.12], "O252": [0.27, -2.02, 3.19], "O238": [-1.7, -0.75, -3.34], "O230": [0.83, 1.82, -3.34], "O253": [1.6, -1.42, -3.39], "O259": [-2.31, 2.99, 1.93], "Si210": [1.38, -1.3, 4.13], "O263": [0.57, -0.21, 4.97], "O255": [-0.58, 1.92, 5.31], "Si213": [-0.6, 0.43, 5.85]}}], "hydrogen's_vibrations_in_r²SCAN": {"charge": "0", "stretches_with_only_that_bond's_atoms_moving_per_cm": [{"bond": "Si215–H284", "length_angstrom": 1.455, "with_H": {"harmonic": 2369, "anharmonic_fundamental": 2305}, "with_D": {"harmonic": 1705, "anharmonic_fundamental": 1671}}], "harmonic_modes_of_its_H_with_all_other_atoms_held_per_cm": [819, 826, 872, 917, 2277, 2332], "their_zero_point_energy_eV": {"H": 0.499, "D": 0.353}}, "higher_forms_with_the_passivant": {"charge +4": {"r²SCAN": [{"eV_higher": 0.66, "net_spin_moment_mu_B": 0, "new_bonds_angstrom": {"Si215–O234": 1.69, "O253–H283": 0.98, "O267–H284": 1.05}}, {"eV_higher": 0.78, "net_spin_moment_mu_B": 0, "new_bonds_angstrom": {"Si199–O248": 1.77, "Si215–O234": 1.77, "O238–H283": 0.97, "O274–H284": 0.97}}, {"eV_higher": 1.29, "net_spin_moment_mu_B": 0, "new_bonds_angstrom": {"Si199–O248": 1.79, "Si215–O234": 1.69, "O253–H284": 0.98, "O272–H283": 0.99}}]}, "charge +3": {"r²SCAN": [{"eV_higher": 0.55, "net_spin_moment_mu_B": 1, "new_bonds_angstrom": {"Si215–O234": 1.71, "O253–H283": 0.99, "O267–H284": 1.05}}]}, "charge +2": {"r²SCAN": [{"eV_higher": 0.55, "net_spin_moment_mu_B": 0, "new_bonds_angstrom": {"Si199–H283": 1.46, "Si215–O234": 1.8, "O267–H284": 1.06}}, {"eV_higher": 0.63, "net_spin_moment_mu_B": 0, "new_bonds_angstrom": {"Si199–H284": 1.45, "Si215–O234": 1.79, "O280–H283": 1.02}}, {"eV_higher": 0.68, "net_spin_moment_mu_B": 0, "new_bonds_angstrom": {"Si199–H284": 1.46, "Si215–O234": 1.8, "O267–H283": 1.04}}, {"eV_higher": 2.32, "net_spin_moment_mu_B": 0, "new_bonds_angstrom": {"Si199–Si215": 2.45, "O253–H284": 1.01, "O280–H283": 1.02}}, {"eV_higher": 2.45, "net_spin_moment_mu_B": 0, "new_bonds_angstrom": {"Si199–Si215": 2.46, "O253–H283": 1.02, "O274–H284": 0.98}}, {"eV_higher": 2.62, "net_spin_moment_mu_B": 0, "new_bonds_angstrom": {"Si199–Si215": 2.5, "O272–H283": 0.99, "O280–H284": 1.05}}, {"eV_higher": 2.91, "net_spin_moment_mu_B": 0, "new_bonds_angstrom": {"Si199–Si215": 2.47, "O250–H284": 0.98, "O274–H283": 0.98}}]}, "charge 0": {"r²SCAN": [{"eV_higher": 0.36, "net_spin_moment_mu_B": 0, "new_bonds_angstrom": {"Si199–H284": 1.44, "Si215–H283": 1.46}}]}}, "charges_tried_and_not_held_with_the_passivant": {"r²SCAN": {"+1": "a hole lay in the stack's own filled states, wholly or in part"}}, "run_times": ["r²SCAN relaxation in our DFT code, 42 runs (281 to 283 atoms): 48 to 1,413 s each on 16 vCPUs (AMD EPYC, Intel Xeon).", "search of the defect's forms with the learned potential PET-MAD, 6 runs (281 to 283 atoms): 227 to 861 s each on 16 vCPUs (Intel Xeon).", "r²SCAN single point with a search for lower states in our DFT code, 7 runs (281 to 283 atoms): 100 to 458 s each on 16 vCPUs (AMD EPYC, Intel Xeon).", "r²SCAN rough single points on the proposed forms in our DFT code, 10 runs (281 to 283 atoms): 23 to 178 s each on 16 vCPUs (AMD EPYC, Intel Xeon).", "relaxations with a learned potential, and not DFT, 16 runs (281 to 283 atoms): 8 to 21 s each on one shared H100.", "HSE06 relaxation in our DFT code (282 atoms): 221 s on 16 vCPUs (AMD EPYC).", "HSE06 single point with a search for lower states in our DFT code, 7 runs (281 to 283 atoms): 27 to 42 s each on one H200.", "HSE06 relaxation in our DFT code, 7 runs (281 to 283 atoms): 13 to 22 s each on one H200.", "HISS single point with a search for lower states in our DFT code, 4 runs (281 to 282 atoms): 42 to 59 s each on one H200.", "TASK single point with a search for lower states in our DFT code, 4 runs (281 to 282 atoms): 84 to 267 s each on 16 vCPUs (AMD EPYC, Intel Xeon).", "r²SCAN relaxation in our DFT code, 27 runs (282 to 283 atoms): 10 to 23 s each on one H100.", "r²SCAN single point with a search for lower states in our DFT code, 4 runs (283 atoms): 11 to 15 s each on one H100.", "HSE06 relaxation in our DFT code, 4 runs (283 atoms): 16 to 34 s each on one H100.", "HSE06 single point with a search for lower states in our DFT code, 4 runs (283 atoms): 30 to 33 s each on one H100.", "HISS single point with a search for lower states in our DFT code, 4 runs (283 atoms): 44 to 65 s each on one H100.", "TASK single point with a search for lower states in our DFT code, 4 runs (283 atoms): 10 to 19 s each on one H100.", "r²SCAN displacements of hydrogen in our DFT code (283 atoms): 554 s on 16 vCPUs (Intel Xeon 6975P-C)."]}